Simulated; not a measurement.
{"material": "amorphous SiO₂/largely crystalline HfO₂ with an oxide layer of 50% Al and 50% Zr", "family": "dipole layers between amorphous silica and largely crystalline hafnia", "design": {"dopant": "Al", "codopant": "Zr", "share": 50}, "added_cations_1e14_per_cm2": {"Al": 3.63, "Zr": 3.63}, "method": "Learned potentials made this structure. NEP89 quenched the two films, and PET-MAD relaxed them, and then, with every mass set to 25 u, melted the middle of the stack at 5000 K, held it at 3200 K for 4.5 ps, cooled it to 1400 K in 9 ps and then to 100 K, and relaxed it. r²SCAN at 500 eV (PAW, Γ point, dipole correction) then relaxed it for up to 12 steps, towards 0.12 eV/Å. Atoms tagged 0 stayed where the potentials put them, and those tagged 2 moved as one body. The undoped stacks' and crystalline oxides' values were calculated beforehand in the DFT code, with the same PAW files. A threshold shift is the vacuum step of a blank, which is the same stack with a layer of HfO₂, less this stack's.", "check_against_measurements": "This method missed its check: for six elements, differences between mean shifts were 0.32 V off, where 0.25 was allowed and predicting no change gives 0.44. That supports a large change's direction, and not its size. The other quantities are unchecked. Measured with Al alone, in other stacks: +40 mV for each 10¹⁴/cm² (Suarez-Segovia et al., IEEE Electron Device Letters), and +0.12 V for 0.56 nm of its oxide (Zheng et al., IEEE Transactions on Electron Devices, 2022). No measured shift was compared for Zr.", "limits": "There is no silicon channel, gate metal or fixed charge, and the layer was put at the interface by hand. The potentials have no explicit long-range electrostatics. PET-MAD's energies favour large dipoles more than r²SCAN's do, so it probably exaggerates differences between layers. The slab's free faces can set its gap. The melt's height is fixed by an assumed volume for each oxide, which the added thickness mostly repeats.", "note": "This is one small glass. Its step scatters from glass to glass by 0.6 to 1.2 V, depending on the layer, so only the mean of many is a prediction. A state's shares are as the DFT code divides it among the atoms, and another division would give other shares.", "zero_of_the_shifts": "The blank only adds HfO₂ to HfO₂, which should shift nothing, yet its vacuum step lies 0.26 ± 0.05 V from that of the stack with no layer, for an unknown cause. So the zero of these shifts is unsure by about that much, and those from the blank were mostly more negative than the measured ones.", "threshold_shift_of_all_cells_V": {"mean": 0.092, "standard_error": 0.076, "cells": 128, "mean_from_the_stack_with_no_layer": 0.357}, "r2SCAN": {"vacuum_step_hafnia_less_silica_eV": -1.24, "slab_gap_eV": 4.118, "highest_filled_state_shares": {"O": 0.95, "Si": 0.0, "Hf": 0.04, "Zr": 0.0, "Al": 0.01}, "lowest_empty_state_shares": {"O": 0.38, "Si": 0.0, "Hf": 0.54, "Zr": 0.08, "Al": 0.0}, "threshold_shift_V": -0.582, "largest_force_left_eV_per_angstrom": 0.11, "dopants": {"Al": {"effective_coordination_number": 4.14, "oxygen_bond_angstrom": 1.779, "share_of_its_oxygens_on_Si": 0.25, "share_of_its_oxygens_on_Hf": 0.81}, "Zr": {"effective_coordination_number": 5.15, "oxygen_bond_angstrom": 2.079, "share_of_its_oxygens_on_Si": 0.37, "share_of_its_oxygens_on_Hf": 0.63}}, "Si_O_Si_bridges": 42, "oxygens_on_one_Si": 12, "O_O_bonds": 0}, "structure_from_the_learned_potentials": {"cell_angstrom": [10.5, 10.5, 29.0], "elements": "O O Si O O O O O O Si Si Si Si O O Si O Si O O O Si Si O O Si O O Si O O O O Si O Si Si O O Si O O O O O O O O Si O O O Si O O O O Si Si Si Si O Si Si O O O O O Si O O Hf O O Hf O Hf Hf O O O Hf Hf O O Hf O Hf O Hf O O O Hf O Hf O O O O O Hf O O O O O O O O O O O O O O O O Hf O O Hf Hf O O O Hf O O Hf Hf O O O Hf O O Hf Hf O Hf Hf Hf Zr O O Zr O O O O Zr Al Al Al Al O O O O O O Zr O O", "tags": "1100100101001000111011101110101010011110011010010110010101100001001110102121212121212111222222121111122122221112111121111112112222112222122121221111111111111111111111", "positions_angstrom": [[1.734, 9.144, 10.004], [4.314, 8.573, 10.028], [0.344, 5.976, 6.336], [9.718, 9.804, 5.525], [6.043, 5.306, 10.478], [4.152, 6.838, 8.023], [7.251, 0.693, 5.409], [8.32, 4.366, 11.52], [0.529, 8.757, 7.643], [6.771, 0.518, 11.465], [0.458, 9.596, 9.016], [3.5, 6.407, 6.596], [6.117, 6.671, 14.977], [6.832, 5.11, 6.886], [0.654, 3.058, 8.068], [5.507, 4.121, 6.755], [5.533, 1.459, 12.032], [9.44, 8.039, 11.369], [8.163, 5.684, 9.239], [6.113, 8.684, 8.029], [1.576, 2.183, 10.519], [5.631, 3.861, 9.785], [7.631, 5.655, 10.742], [4.323, 5.068, 6.139], [9.299, 9.223, 12.46], [3.095, 9.204, 10.894], [7.346, 7.777, 14.679], [5.189, 3.599, 8.263], [0.477, 2.116, 9.354], [5.562, 2.706, 5.883], [6.605, 5.15, 14.901], [8.28, 10.356, 7.612], [6.796, 9.735, 12.397], [6.818, 10.139, 8.296], [4.544, 0.043, 5.493], [2.191, 1.307, 11.73], [0.459, 6.591, 13.578], [1.227, 1.368, 17.979], [9.774, 8.836, 9.951], [5.759, 1.071, 6.046], [3.595, 9.379, 7.643], [4.874, 7.07, 13.971], [4.393, 3.33, 10.657], [9.48, 6.137, 7.266], [3.303, 0.296, 11.137], [8.721, 3.647, 7.616], [3.735, 7.748, 5.634], [0.035, 6.96, 12.024], [0.486, 8.895, 6.009], [9.594, 2.525, 10.034], [8.066, 7.107, 11.318], [1.92, 6.02, 6.814], [4.563, 8.34, 8.447], [6.959, 2.931, 9.894], [1.916, 9.595, 5.564], [5.704, 6.814, 16.541], [0.292, 7.362, 5.44], [3.851, 8.39, 13.877], [4.581, 2.74, 12.147], [8.717, 0.44, 6.141], [3.476, 9.358, 6.015], [0.119, 4.393, 5.857], [10.071, 3.192, 6.852], [8.264, 2.86, 10.854], [9.642, 1.796, 6.139], [0.574, 0.648, 8.639], [1.874, 5.777, 13.638], [3.171, 8.494, 12.383], [3.977, 4.123, 15.906], [8.234, 5.179, 7.753], [6.813, 10.499, 9.904], [5.866, 0.78, 7.642], [6.602, 5.929, 22.064], [4.968, 4.676, 18.272], [4.854, 7.043, 21.773], [10.475, 4.47, 16.178], [6.601, 4.556, 23.536], [1.309, 4.027, 19.634], [1.355, 3.266, 23.164], [6.874, 10.448, 15.376], [3.104, 4.557, 23.535], [8.352, 8.117, 17.635], [8.354, 8.516, 23.16], [9.321, 7.718, 15.868], [1.356, 9.771, 21.578], [9.444, 9.703, 15.677], [8.296, 4.424, 19.43], [9.5, 2.813, 16.843], [3.102, 5.929, 22.062], [3.103, 9.806, 23.536], [10.104, 0.683, 22.06], [10.103, 4.559, 23.537], [3.104, 2.116, 23.591], [6.604, 7.366, 23.589], [1.471, 10.088, 19.32], [1.355, 4.52, 21.58], [6.026, 4.201, 16.58], [10.314, 5.701, 19.804], [2.766, 6.824, 17.389], [2.995, 3.046, 19.33], [6.879, 3.118, 19.419], [8.352, 4.521, 21.581], [8.354, 3.265, 23.164], [10.357, 8.522, 19.52], [10.104, 2.117, 23.588], [3.103, 7.365, 23.587], [4.854, 1.794, 21.774], [10.104, 7.368, 23.588], [6.764, 8.779, 19.445], [2.798, 8.417, 15.065], [6.613, 2.32, 16.152], [8.352, 9.77, 21.576], [4.865, 9.616, 14.275], [10.137, 0.531, 19.914], [3.329, 1.417, 15.539], [4.274, 9.607, 17.359], [8.353, 7.045, 21.773], [1.373, 9.017, 17.539], [4.575, 1.898, 17.698], [5.028, 2.449, 19.586], [2.699, 8.492, 19.612], [5.97, 0.664, 19.841], [8.387, 1.168, 15.947], [6.603, 0.68, 22.064], [1.377, 4.282, 17.629], [9.963, 3.136, 19.472], [10.103, 9.809, 23.53], [1.355, 8.516, 23.16], [4.853, 9.767, 21.579], [1.355, 1.797, 21.773], [8.631, 9.521, 19.282], [1.111, 7.112, 18.733], [4.854, 4.518, 21.578], [6.604, 2.116, 23.59], [6.604, 9.807, 23.535], [4.854, 8.513, 23.163], [8.691, 0.561, 17.92], [8.353, 1.796, 21.773], [3.103, 0.68, 22.064], [4.68, 9.368, 19.507], [1.353, 7.046, 21.772], [6.73, 7.001, 18.332], [10.102, 5.931, 22.064], [4.854, 3.264, 23.162], [2.686, 2.615, 17.088], [1.189, 0.52, 12.668], [3.246, 0.471, 19.945], [10.325, 10.154, 13.817], [3.013, 2.399, 12.649], [8.029, 1.539, 11.752], [7.727, 5.144, 17.57], [4.868, 7.354, 19.007], [3.018, 4.185, 14.182], [10.0, 1.72, 18.413], [6.615, 9.348, 14.042], [2.893, 8.487, 16.789], [3.856, 6.016, 18.515], [10.464, 6.46, 17.033], [7.028, 5.92, 19.979], [4.818, 3.869, 13.245], [9.38, 1.331, 14.283], [0.292, 8.032, 14.371], [1.428, 3.452, 15.253], [4.997, 0.621, 16.111], [2.574, 5.765, 19.748], [9.9, 5.747, 14.579]]}, "structure_after_r2SCAN": {"cell_angstrom": [10.5, 10.5, 29.0], "elements": "O O Si O O O O O O Si Si Si Si O O Si O Si O O O Si Si O O Si O O Si O O O O Si O Si Si O O Si O O O O O O O O Si O O O Si O O O O Si Si Si Si O Si Si O O O O O Si O O Hf O O Hf O Hf Hf O O O Hf Hf O O Hf O Hf O Hf O O O Hf O Hf O O O O O Hf O O O O O O O O O O O O O O O O Hf O O Hf Hf O O O Hf O O Hf Hf O O O Hf O O Hf Hf O Hf Hf Hf Zr O O Zr O O O O Zr Al Al Al Al O O O O O O Zr O O", "tags": "1100100101001000111011101110101010011110011010010110010101100001001110102121212121212111222222121111122122221112111121111112112222112222122121221111111111111111111111", "positions_angstrom": [[1.712, 9.125, 9.976], [4.308, 8.575, 10.02], [0.344, 5.976, 6.336], [9.718, 9.804, 5.525], [6.022, 5.302, 10.477], [4.152, 6.838, 8.023], [7.251, 0.693, 5.409], [8.31, 4.379, 11.506], [0.529, 8.757, 7.643], [6.736, 0.552, 11.442], [0.458, 9.596, 9.016], [3.5, 6.407, 6.596], [5.945, 6.727, 14.858], [6.832, 5.11, 6.886], [0.654, 3.058, 8.068], [5.507, 4.121, 6.755], [5.519, 1.507, 12.045], [9.357, 8.095, 11.299], [8.149, 5.682, 9.235], [6.113, 8.684, 8.029], [1.57, 2.228, 10.489], [5.617, 3.859, 9.783], [7.604, 5.663, 10.734], [4.323, 5.068, 6.139], [9.207, 9.3, 12.359], [3.073, 9.231, 10.838], [7.178, 7.835, 14.586], [5.189, 3.599, 8.263], [0.462, 2.115, 9.345], [5.562, 2.706, 5.883], [6.444, 5.214, 14.808], [8.28, 10.356, 7.612], [6.707, 9.752, 12.344], [6.818, 10.139, 8.296], [4.544, 0.043, 5.493], [2.181, 1.312, 11.668], [0.345, 6.677, 13.479], [1.0, 1.513, 17.792], [9.725, 8.871, 9.889], [5.759, 1.071, 6.046], [3.595, 9.379, 7.643], [4.723, 7.129, 13.841], [4.362, 3.323, 10.623], [9.48, 6.137, 7.266], [3.302, 0.325, 11.044], [8.721, 3.647, 7.616], [3.735, 7.748, 5.634], [-0.028, 7.036, 11.92], [0.486, 8.895, 6.009], [9.576, 2.515, 10.026], [8.0, 7.138, 11.278], [1.92, 6.02, 6.814], [4.563, 8.34, 8.447], [6.948, 2.938, 9.888], [1.916, 9.595, 5.564], [5.481, 6.929, 16.395], [0.292, 7.362, 5.44], [3.709, 8.448, 13.787], [4.539, 2.77, 12.125], [8.717, 0.44, 6.141], [3.476, 9.358, 6.015], [0.119, 4.393, 5.857], [10.071, 3.192, 6.852], [8.252, 2.868, 10.849], [9.642, 1.796, 6.139], [0.574, 0.648, 8.639], [1.762, 5.878, 13.548], [3.043, 8.526, 12.304], [3.799, 4.234, 15.784], [8.234, 5.179, 7.753], [6.805, 10.522, 9.889], [5.866, 0.78, 7.642], [6.362, 6.104, 21.869], [4.738, 4.792, 18.139], [4.613, 7.217, 21.578], [10.305, 4.58, 16.009], [6.361, 4.731, 23.341], [1.093, 4.146, 19.464], [1.114, 3.44, 22.969], [6.703, 10.536, 15.273], [2.864, 4.731, 23.34], [8.162, 8.249, 17.493], [8.113, 8.69, 22.965], [9.121, 7.82, 15.736], [1.116, 9.946, 21.383], [9.238, 9.787, 15.515], [8.09, 4.582, 19.246], [9.294, 2.949, 16.679], [2.862, 6.104, 21.867], [2.862, 9.981, 23.341], [9.863, 0.857, 21.865], [9.863, 4.734, 23.342], [2.863, 2.29, 23.396], [6.363, 7.54, 23.394], [1.243, 10.24, 19.127], [1.114, 4.695, 21.386], [5.849, 4.272, 16.485], [10.089, 5.848, 19.625], [2.547, 6.947, 17.244], [2.782, 3.186, 19.15], [6.673, 3.278, 19.132], [8.111, 4.695, 21.386], [8.113, 3.44, 22.969], [10.143, 8.682, 19.348], [9.863, 2.292, 23.393], [2.862, 7.54, 23.392], [4.613, 1.969, 21.579], [9.863, 7.543, 23.393], [6.531, 8.95, 19.254], [2.631, 8.502, 14.94], [6.436, 2.418, 15.959], [8.111, 9.945, 21.381], [4.709, 9.683, 14.171], [9.908, 0.696, 19.725], [3.143, 1.526, 15.38], [4.057, 9.745, 17.205], [8.112, 7.22, 21.578], [1.158, 9.155, 17.356], [4.398, 2.051, 17.521], [4.812, 2.622, 19.399], [2.473, 8.647, 19.433], [5.762, 0.839, 19.673], [8.218, 1.28, 15.764], [6.362, 0.854, 21.869], [1.184, 4.41, 17.464], [9.743, 3.278, 19.297], [9.862, 9.983, 23.335], [1.114, 8.69, 22.965], [4.612, 9.942, 21.384], [1.114, 1.972, 21.578], [8.411, 9.671, 19.1], [0.89, 7.249, 18.586], [4.614, 4.693, 21.384], [6.364, 2.29, 23.395], [6.364, 9.981, 23.34], [4.613, 8.688, 22.968], [8.5, 0.687, 17.723], [8.113, 1.971, 21.578], [2.862, 0.854, 21.87], [4.457, 9.511, 19.334], [1.112, 7.22, 21.577], [6.51, 7.162, 18.168], [9.862, 6.106, 21.87], [4.614, 3.439, 22.967], [2.489, 2.739, 16.923], [1.15, 0.497, 12.545], [3.012, 0.63, 19.752], [10.235, 10.228, 13.719], [2.979, 2.392, 12.609], [8.006, 1.547, 11.743], [7.518, 5.308, 17.401], [4.643, 7.492, 18.84], [2.888, 4.262, 14.052], [9.773, 1.871, 18.228], [6.455, 9.408, 13.977], [2.693, 8.606, 16.656], [3.642, 6.142, 18.359], [10.262, 6.561, 16.881], [6.802, 6.073, 19.795], [4.719, 3.938, 13.188], [9.342, 1.434, 14.178], [0.15, 8.104, 14.282], [1.279, 3.545, 15.113], [4.819, 0.742, 15.959], [2.356, 5.902, 19.588], [9.754, 5.811, 14.404]]}, "run_times": ["melt and quench of 2 cells with the learned potential PET-MAD, 64 runs (166 atoms): 2,160 to 4,729 s each on 4 vCPUs (Intel Xeon).", "r²SCAN relaxation, 128 runs (166 atoms): 83 to 837 s each on 16 vCPUs (AMD EPYC, Intel Xeon).", "HSE06 single point, 4 runs (166 atoms): 379 to 714 s each on 16 vCPUs (AMD EPYC, Intel Xeon)."]}